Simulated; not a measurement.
{"material": "amorphous B₈₀N₁₅H₅ at 2.485 g/cm³", "family": "covalent amorphous films", "design": {"base": "B", "second": "H", "second_percent": 5, "third": "N", "third_percent": 15, "fourth": null, "fourth_percent": 0, "packing": 92}, "nominal_atomic_percent": {"B": 80.0, "H": 5.0, "N": 15.0}, "method": "Learned potentials (NEPs) cooled 6 melts of about 104 atoms (starting temperature 3100 to 3600 K) at 7 to 29 K/ps, at the design's density. Of several coolings of each, the amorphous one of lowest energy was annealed by the learned potential PET-MAD. The amorphous ones were 6 from NEP89. r²SCAN+rVV10 then relaxed each glass's atoms at 0 K. Springs hindered gas molecules from forming while it was hot, and where there is Si they also hinder any O from bonding to C or H. The density is an input. So fast a quench leaves far more dangling bonds than a real film has, and the composition may really crystallise or unmix. VASP then calculated the cells in r²SCAN+rVV10 at one k-point, without spin. A cell counts as relaxed if no force is over 0.15 eV/Å. A learned potential proposes how the ions follow a strain or a field, and directions in which it slides are pinned. That can leave one cell's modulus a fifth too high. The moduli are Voigt's averages, an upper bound. Neighbours are counted within 0.4 Å of the sum of their covalent radii but not across four-membered rings, and their means are over the atoms other than hydrogen. The mean bond length averages each kind of bond's median, and leaves out bonds to hydrogen. The formation energy is from the elements' crystals and molecules, whose runs had their own cutoff and k-meshes, with no correction. The electrons' responses are plain r²SCAN's. The spectrum is of independent electrons on a finer mesh, with the empty bands raised by HSE06's shift. The index is at 633 nm, from ε∞ in a finite field, with that spectrum's dispersion. A defect's absorption can pull a cell's index below √ε∞.", "check_against_measurements": {"summary": "Against measurements on deposited films, at their measured densities, this method's mean error, and its root-mean-square error in a change, were: Young's modulus 15% high and 31% (9 cases, and 4 with no value); index 31% high and 76% (10 cases, and 7 with no value); dielectric constant κ 4% low and 23% (13 cases, and 1 with no value). Over amorphous materials of all sorts, they were 1% high and 2% for 50 bond lengths, and 1% high and 13% for 53 coordination numbers. The index did no better than predicting no change. No formation energy or thermal conductivity was compared.", "properties": {"Young's modulus": {"bar": "missed, with an error in a change of 31%, against a bar of 22% and 143% for predicting no change", "least_change_taken_as_resolved": "37%"}, "dielectric constant κ": {"bar": "missed, with an error in a change of 23%, against a bar of 15% and 40% for predicting no change", "least_change_taken_as_resolved": "27%"}, "mean bond length": {"bar": "missed, with an error in a change of 2.7% among films, against a bar of 2% and 22% for predicting no change", "least_change_taken_as_resolved": "4%"}, "mean coordination number": {"bar": "missed, with an error in a change of 13% (15% among films), against a bar of 10% and 69% for predicting no change", "least_change_taken_as_resolved": "17%"}}, "failed": {"refractive index": "an error in a change of 76%, against a bar of 3.5% and 18% for predicting no change"}}, "caution": "Some of these results are doubtful; see the notes after them.", "density_g_per_cm3": {"mean": 2.485, "standard_error": 0.0, "cells": 6}, "youngs_modulus_gpa": {"mean": 344.584, "standard_error": 8.85, "cells": 5}, "mean_coordination": {"mean": 5.094, "standard_error": 0.032, "cells": 6}, "mean_bond_length_angstrom": {"mean": 1.724, "standard_error": 0.004, "cells": 6}, "formation_energy_ev_per_atom": {"mean": -0.064, "standard_error": 0.009, "cells": 6}, "pressure_gpa": {"mean": 1.869, "standard_error": 1.285, "cells": 6}, "reuss_lower_bound_on_youngs_modulus_gpa": 324.68, "neighbours": {"B": {"B": {"number": 4.705, "median_distance_angstrom": 1.778}, "H": {"number": 0.038, "median_distance_angstrom": 1.279}, "N": {"number": 0.637, "median_distance_angstrom": 1.522}}, "H": {"B": {"number": 0.613, "median_distance_angstrom": 1.279}, "N": {"number": 0.581, "median_distance_angstrom": 1.027}}, "N": {"B": {"number": 3.383, "median_distance_angstrom": 1.522}, "H": {"number": 0.191, "median_distance_angstrom": 1.027}}}, "notes_on_the_results": {"remarks": ["Cell 1 gave no response to a field. The electrons didn't reach self-consistency.", "Cell 2 gave no response to a field. Its ε∞ was very uneven or far too large, as a level in the gap can make it, and is left out.", "Cell 4 gave no response to a field. The electrons didn't reach self-consistency.", "Cell 5 gave no elastic constants. The learned potential, which proposes the ions' moves, kept sliding into other minima.", "Cell 3's response to a field is kept, but is doubtful. Its gap in r²SCAN is under 0.25 eV on the spectrum's finer mesh, and defect levels often inflate such a cell's ε∞, which here is 11.6.", "HSE06's highest filled and lowest empty levels at Γ, which may be a defect's, lie 0.64, 0.35, 0.65, 0.52 eV apart in the cells. It puts the six levels on each side of the gap 0.53 eV further apart, on average, than r²SCAN does."]}, "run_times": ["melt and quenches on learned NEPs in LAMMPS, and an anneal on PET-MAD-S 1.6, 6 runs (102 to 106 atoms): 6,158 to 8,318 s each on 4 vCPUs (AMD EPYC).", "r²SCAN+rVV10 relaxation in VASP, 6 runs (102 to 106 atoms): 520 to 924 s each on 16 vCPUs (AMD EPYC, Intel Xeon).", "r²SCAN response to a field in VASP, with no result, 2 runs: 1,377 to 2,545 s each on 16 vCPUs (Intel Xeon).", "r²SCAN+rVV10 elastic constants in VASP, 5 runs (102 to 104 atoms): 440 to 1,551 s each on 16 vCPUs (AMD EPYC, Intel Xeon).", "HSE06 levels in VASP, 4 runs (102 to 104 atoms): 33 to 65 s each on 16 vCPUs (AMD EPYC, Intel Xeon).", "r²SCAN optical spectrum in VASP, 4 runs (102 to 104 atoms): 134 to 376 s each on 16 vCPUs (AMD EPYC, Intel Xeon).", "r²SCAN response to a field in VASP, 2 runs (102 to 104 atoms): 777 to 1,132 s each on 16 vCPUs (AMD EPYC).", "r²SCAN+rVV10 force constants in VASP, 2 runs (102 to 104 atoms): 578 to 610 s each on 16 vCPUs (AMD EPYC).", "r²SCAN+rVV10 elastic constants in VASP, with no result: 331 s on 16 vCPUs (Intel Xeon)."]}